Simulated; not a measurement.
{"formula": "Li6Fe2O7", "space_group": "P-1", "property": "magnetic ordering temperature, exchange couplings and magnons", "method": {"name": "r²SCAN linear response, with a classical Monte Carlo", "program": "The DFT code and UppASD 6.0.2"}, "notes": ["The spins are turned slightly, with all the electrons free to relax, and the energy is mapped on E = −Σ J e·e over pairs of unit vectors, so a positive J favours parallel spins.", "The magnons are from linear spin-wave theory without anisotropy.", "The response leaves out the U with which the crystal was relaxed.", "The Curie–Weiss temperature is much rougher than an ordering temperature, and can have the wrong sign where couplings compete.", "A coupling's neighbours are the number of such pairs that an atom of its first site has, on average.", "With the same couplings, quantum spins S would have mean-field and Curie–Weiss temperatures (S + 1)/S times as large as these classical ones.", "An element's sites are numbered as they come in the structure.", "The remaining notes are on the crystal's structure and ground state.", "In our tests on oxides, the gap in r²SCAN with a U missed measured ones by 0.5 eV on average, and was about as often too wide as too narrow.", "r²SCAN+U can choose the wrong magnetic order, or give one to a crystal that really has none."], "structure": {"cell": {"a": 4.966, "b": 5.169, "c": 5.598, "alpha": 89.23, "beta": 71.77, "gamma": 83.86}, "sites": [["Li", "2i", 0.2734, 0.568, 0.4349], ["Li", "2i", 0.2726, 0.1275, 0.1618], ["Li", "2i", 0.3105, 0.1272, 0.6963], ["Fe", "2i", 0.2346, 0.659, 0.9411], ["O", "1a", 0, 0, 0], ["O", "2i", 0.011, 0.503, 0.7737], ["O", "2i", 0.4771, 0.7564, 0.6451], ["O", "2i", 0.453, 0.7424, 0.1264]], "relaxed_in": "r²SCAN+U (U = 2.5 eV on Fe)", "starting_structure": "a calculated one from the Open Quantum Materials Database"}, "values": {"neel_temperature_K": 178, "mean_field_temperature_K": 568, "curie_weiss_temperature_K": -550, "model_keeps_the_order": true, "magnon_bandwidth_meV": 74, "fastest_magnon_speed_km_per_s": 30, "slowest_magnon_speed_km_per_s": 6.6, "mean_spins_with_what_they_induce_μB": {"Fe": 3.78}, "chief_couplings": [{"pair": "Fe–Fe", "distance_Å": 2.9, "neighbours": 1, "spins": "opposed", "J_meV": -28.9}, {"pair": "Fe–Fe", "distance_Å": 3.2, "neighbours": 1, "spins": "opposed", "J_meV": -10.8}, {"pair": "Fe–Fe", "distance_Å": 3.95, "neighbours": 1, "spins": "opposed", "J_meV": -101.0}, {"pair": "Fe–Fe", "distance_Å": 5.6, "neighbours": 2, "spins": "opposed", "J_meV": -1.1}, {"pair": "Fe–Fe", "distance_Å": 6.77, "neighbours": 2, "spins": "parallel", "J_meV": 2.0}]}, "ground_state": {"method": "r²SCAN+U", "program": "dft", "energy_above_hull_meV_per_atom": 0, "magnetic_order": "antiferromagnetic"}, "notes_on_the_results": {"notes": ["In this calculation it is an insulator. The moment on O3 (0.14 μB) counts as induced, and not as a spin. Induced moments are by Hirshfeld's partitioning.", "All of one atom's couplings add up to: Fe +147 meV. In such a sum each counts as positive where it favours this order. The model fades them out between 7 and 14 Å, and each sum is of the faded ones, though the chief couplings are given whole. In the model, parallel spins lie 144 meV per spin above this order, with the structure held.", "In the model this order is stable against every small turn, so no spiral, canting or other order lies lower.", "The response is on a k-mesh of 72 points, with a smearing of 0.05 eV.", "For Cr, Mn, Fe and Ni, r²SCAN's couplings are usually too strong (judging by Alaei et al., arXiv:2504.15764). Classical spins order too low, which partly hides that in the temperature."]}, "run_times": {"this_property": ["r²SCAN single point (30 atoms, 60 k-points, spin-polarised, light settings): 19 s on 16 vCPUs (Intel Xeon).", "r²SCAN single point with exchange couplings (30 atoms, 72 k-points, spin-polarised): 2.4 min on 16 vCPUs (Intel Xeon).", "UppASD, classical Heisenberg Monte Carlo temperature scan with the model's ground state and spin waves (4 spins and 340 couplings per cell, supercells of some thousands of spins): 2.9 min on 2 vCPUs (AMD EPYC).", "Together these used 48 vCPU-minutes."]}}